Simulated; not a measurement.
{"formula": "CdIn4P4Se", "space_group": "R3m", "property": "point defect", "of": {"defect": "Se on P's site", "site": ["P", "3a", 0, 0, 0.0484]}, "method": {"name": "HSE06 supercell at one k-point, with the atoms held where r²SCAN+rVV10 left them after a search in PBEsol, and corrected for its size", "program": "VASP 6.6.1, with our DFT code for the band gap and the permittivities, and pydefect 0.10.1 for the correction"}, "notes": ["Charges from +1 to −1 were calculated, in a supercell of 70 atoms whose images lie 11.1 Å apart. There, at one mean-value k-point, away from Γ, VASP relaxed twelve defect structures with PBEsol, and then, with r²SCAN+rVV10, the best at each charge that the defect held. A relaxation stops, often at its first step in the second functional, once it is predicted to gain under 4 meV more in the first or 8 meV in the second, and that gain is counted. One that runs out of steps may have up to 50 meV left. The size correction (after Kumagai and Oba) uses a static permittivity of 12.1 to 12.2 by axis. Of three sites it is on the one that is lowest at a charge of +1, by 0.32 and 0.49 eV in PBEsol. Its other charges were started only there, and on another site its levels may differ. Of the four sites that P has, only three were calculated.", "Only the nearest neighbours are listed, so longer bonds may be left out.", "A shallow level's depth isn't the hybrid's own, since the model takes its mass and permittivity from the study in r²SCAN."], "caution": "Some of these results are doubtful; see the notes after them.", "values": {"host_band_gap_eV": 1.25, "stable_charges": [1, 0], "further_charges_may_be_stable": true, "transition_levels": [{"charges": "+1/0", "above_valence_band_eV": 1.25, "below_conduction_band_eV": 0.0, "kind": "shallow donor"}]}, "structure": {"cell": {"a": 4.178, "c": 51.618}, "sites": [["Cd", "3a", 0, 0, 0], ["In", "3a", 0, 0, 0.1957], ["In", "3a", 0, 0, 0.3977], ["In", "3a", 0, 0, 0.5945], ["In", "3a", 0, 0, 0.7967], ["P", "3a", 0, 0, 0.0484], ["P", "3a", 0, 0, 0.2455], ["P", "3a", 0, 0, 0.4475], ["P", "3a", 0, 0, 0.8464], ["Se", "3a", 0, 0, 0.645]], "relaxed_in": "r²SCAN+rVV10", "starting_structure": "a calculated one, made by putting other elements into a structure from the Materials Project or the Crystallography Open Database and relaxing it with the learned potential PET-OMat"}, "ground_state": {"method": "r²SCAN+rVV10", "program": "our DFT code", "energy_above_hull_meV_per_atom": 11, "magnetic_order": "none"}, "notes_on_the_results": {"notes": ["VASP then ran HSE06 on two of the defect's structures and on the perfect cell, with the atoms held. Those are the states that were stable in r²SCAN or might become so, and the hybrid hasn't tested any other charge. The valence-band top is the perfect cell's highest level, moved by r²SCAN's step from its k-point to the true top, and the gap of 1.2 eV is HSE06's by our DFT code.", "As the Fermi level rises through the gap, the defect's charge goes from +1 to 0. (+1/0) is shallow: no deeper state of its electron was found, and a hydrogen-like model with a calculated band mass of 0.098 free-electron masses binds it by under 0.01 eV. No negative state was found to be stable in the gap.", "Counting from the valence-band top, the study from r²SCAN+rVV10's energies, in the same gap, has (+1/0) shallow, under 0.01 eV from the conduction-band bottom by a hydrogen-like model.", "At a charge of +1, it has 1 Cd at 2.66 Å and 3 In at 2.71 Å, where P had 1 Cd at 2.50 Å and 3 In at 2.55 Å.", "In HSE06 some of the charge is in a band at a charge of 0, so that state is left out.", "At a charge of −1 the extra electrons spread widely from each of the search's usual starting structures that settled in PBEsol, whose conduction band lies too low. So four distorted starting structures were relaxed again at a k-point where that band lies 0.33 eV higher. None gave a settled structure with those electrons localised in the gap. A DX centre isn't ruled out.", "These further numbers aren't settled. A state at a charge of 0 isn't counted, since some of the charge is in a band. If it is counted, then by HSE06's own states, at +1 and 0, (+1/0) lies 0.86 eV inside the conduction band. The energy of so spread an electron depends on the cell. At its one k-point, the perfect crystal's lowest empty level lies 1.09 eV above the conduction-band bottom, and the electron gains up to 0.07 eV by exchange with itself.", "The remaining notes are on the crystal's structure and ground state.", "At its size, the gap in r²SCAN+rVV10 is typically 20 to 40% too narrow, by our tests, and can be under half the real one."], "on_the_method": {"known_error": "This sort of defect wasn't checked systematically, but donors' levels deeper than 0.1 eV were 0.3 eV from measured ones on average, and anion vacancies' 0.5 eV."}}, "run_times": {"this_property": ["Our DFT code, r²SCAN single point, 2 runs (10 atoms): 10 s (49 k-points) and 15 s (196 k-points) on 4 vCPUs.", "Our DFT code, r²SCAN single point with band energies, 2 runs (10 atoms, 121 k-points): 14 s (bands at 3 k-points) and 24 s (bands at 72 k-points) on 4 vCPUs (AMD EPYC).", "Our DFT code, HSE06 single point with band energies (10 atoms, 100 k-points, bands at 1 k-point): 2.1 min on 16 vCPUs (AMD EPYC).", "Our DFT code, r²SCAN single point with band energies (10 atoms, 100 k-points, bands at 4 k-points): 13 s on 4 vCPUs (AMD EPYC).", "Our DFT code, r²SCAN DFPT Γ-point phonons, permittivity and Born charges with their ground state (10 atoms, 121 k-points, 484-point k-mesh for the density and further k-points of its own for the field's response): 2.1 min on 16 vCPUs (AMD EPYC).", "pydefect, finite-size charge corrections, 12 runs: 2 to 3 s each on 4 vCPUs (AMD EPYC), summing to 32 s.", "Its runs, timed or not, include those on the perfect crystal, and the semilocal search for the defect's structures."]}}